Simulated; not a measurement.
{"formula": "Ba2NiSi3", "space_group": "P-62m", "property": "relaxed structure and formation energy", "method": {"name": "r²SCAN", "program": "dft", "known_error": "On alloys and other crystals with few anions or none in our tests, it missed measured formation enthalpies by 0.05 eV per atom and volumes by 1.5% on average. Its competing phases and elements may have used one too. Put on one zero, their energies agreed within 0.13 meV per atom in nine of ten, but about one magnetic run in fifty ended in another state."}, "notes": ["A learned potential took the relaxation's first steps, and DFT finished it. No distortion of lower symmetry was looked for, except any that an order of spins or orbitals brings, so the crystal may be unstable against one.", "The hull is built from a list of measured and predicted phases of these elements, in the same method. Most of those were relaxed by a learned potential and then loosely by DFT, which in a few left the potential's cell as it was.", "In our tests the cohesive energies of 22 transition metals missed by 0.4 eV per atom on average, and a compound carries its elements' errors in proportion.", "The states at the Fermi level are averaged over about 0.1 eV.", "A label such as Ba1 counts that element's sites, in the structure's order.", "The formation energy is relative to bcc Ba, ferromagnetic fcc Ni and diamond Si.", "Our list of phases has no other structure of this formula, so none was compared.", "The relaxed crystal is itself among the listed phases, one from the Materials Project."], "values": {"formation_energy_eV_per_atom": -0.554, "energy_above_hull_meV_per_atom": 2, "cohesive_energy_eV_per_atom": 4.34, "band_gap_eV": 0.0, "states_at_fermi_level_per_eV_per_atom": 0.43, "unenhanced_sommerfeld_coefficient_mJ_per_K2_per_mol_of_atoms": 1.01, "density_g_per_cm3": 4.73, "volume_Å3_per_atom": 24.44, "magnetic_order": "none", "dimensions_of_bonding": 3, "is_polar": false, "nearest_neighbours_Å": {"Ni–Si": 2.39, "Ba–Ni": 3.29, "Ba–Si": 3.34}, "neighbours": {"Ba1": "1 Ni at 3.29 Å, 8 Si (4 at 3.34 and 4 at 3.45 Å) and 5 Ba (1 at 3.78, 2 at 3.89 and 2 at 3.94 Å)", "Ba2": "10 Si (2 at 3.55, 4 at 3.64 and 4 at 3.69 Å), 2 Ni at 3.56 Å and 5 Ba (1 at 3.78, 2 at 3.89 and 2 at 3.94 Å)", "Ni1": "6 Si at 2.39 Å and 3 Ba at 3.29 Å", "Ni2": "6 Si at 2.39 Å and 3 Ba at 3.56 Å", "Si1": "2 Ni at 2.39 Å, 2 Si at 2.42 Å and 6 Ba (4 at 3.45 and 2 at 3.55 Å)", "Si2": "2 Ni at 2.39 Å, 2 Si at 2.40 Å and 6 Ba (2 at 3.34, 2 at 3.64 and 2 at 3.69 Å)"}, "shortest_distances_of_other_pairs_Å": {"Ni–Ni": 3.89}, "lowest_mixture_of_other_formulas": [{"formula": "BaNiSi2", "space_group": "Pmmn", "share_of_atoms": 0.667, "formation_energy_eV_per_atom": -0.57, "structure_is_from": "Alexandria"}, {"formula": "BaSi", "space_group": "Cmcm", "share_of_atoms": 0.333, "formation_energy_eV_per_atom": -0.531, "structure_is_from": "the Materials Project"}], "energy_above_that_mixture_meV_per_atom": 2}, "structure": {"cell": {"a": 11.429, "c": 3.89}, "sites": [["Ba", "3f", 0.2874, 0, 0], ["Ba", "3f", 0.6178, 0, 0], ["Ni", "1a", 0, 0, 0], ["Ni", "2c", "1/3", "2/3", 0], ["Si", "3g", 0.8777, 0, 0.5], ["Si", "6k", 0.2207, 0.5381, 0.5]], "relaxed_in": "r²SCAN", "before_relaxation": {"source": "a measured one from the Crystallography Open Database", "space_group": "P-62m", "cell": {"a": 11.392, "c": 3.938}, "sites": [["Ba", "3f", 0.2873, 0, 0], ["Ba", "3f", 0.6182, 0, 0], ["Ni", "1a", 0, 0, 0], ["Ni", "2c", "1/3", "2/3", 0], ["Si", "3g", 0.8755, 0, 0.5], ["Si", "6k", 0.2192, 0.5354, 0.5]]}}, "measured": ["Measured at an unlisted temperature: a = 11.392 Å and c = 3.938 Å (Journal of the American Chemical Society, 2000; COD 4116209). The relaxed volume is 0.6% smaller. In the measured cell, the relaxed fractional coordinates put every atom within 0.03 Å of its measured place."], "notes_on_the_results": {"notes": ["No lower state came from starting with parallel or opposed spins."]}, "run_times": {"relaxation_and_ground_state": ["The learned potential PET-OMat, first guess at the structure, which DFT may not use (18 atoms): 9 s on 4 vCPUs (AMD EPYC).", "r²SCAN single point, 9 runs (18 atoms): from 23 s (90 k-points, light settings) to 37 s (81 k-points, spin-polarised, light settings) on 4 vCPUs, summing to 4.8 min.", "r²SCAN single point, 6 runs: from 15 s (18 atoms, 81 k-points, spin-polarised, light settings) to 44 s (36 atoms, 72 k-points, spin-polarised, light settings) on 16 vCPUs (AMD EPYC), summing to 2.4 min.", "r²SCAN relaxation (18 atoms, 160 k-points, 4 steps): 19 s on 16 vCPUs (AMD EPYC).", "r²SCAN single point with band energies (18 atoms, 160 k-points, bands at 75 k-points): 29 s on 16 vCPUs (AMD EPYC).", "Together these used 71 vCPU-minutes."]}}